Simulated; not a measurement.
{"material": "amorphous Lu₀.₆Ga₀.₄O₁.₀₉N₀.₂₇ on SiGe", "family": "amorphous insulators on silicon, germanium and other cubic channels", "design": {"channel": "SiGe", "host": "Lu", "guest": "Ga", "share": 0.4, "nitrogen": 0.2}, "what": "one cell of amorphous Lu₀.₆Ga₀.₄O₁.₀₉N₀.₂₇", "formula": "Ga19Lu28N13O51", "method": "Quenched from the melt with the learned potential PET-MAD, which also gave the vibrations, and relaxed with its cell in r²SCAN (our DFT code). The gap with vibrations is from one snapshot, so its difference from the gap at rest is noisy. A gap is at Γ. It passes over one filled level for every 20 anions, and up to as many empty ones that are spread over fewer than ten atoms. The optical permittivity is from r²SCAN in VASP.", "check_against_measurements": {"summary": "This method failed its check, against internal photoemission from one group on 12 channels and photoemission from seven groups on silicon. Between channels, a change in the insulator's conduction edge over the channel's valence edge was 0.68 eV off (root mean square), where 0.5 was allowed and predicting no change gives 0.70. A change of insulator was 0.69 eV off for electrons, against 0.64, and 0.87 for holes, against 0.92. Without silica, both were about twice as far off as predicting no change. Against internal photoemission, the conduction edges of insulators other than silica lay 0.5 eV too low on silicon, on average, and 0.5 eV too high on germanium. Barriers for holes were 0.7 eV too high on average, and Al₂O₃'s and HfO₂'s on silicon 0.9 to 2.3 eV too high. Nine of the alloy channels weren't compared, SiGe among them. The channel's gap, which the barrier for electrons subtracts, is unchecked, as are the density, the permittivity and the bonds.", "properties": {}}, "caveats": ["By our own rule, a cell is partly crystallised if its cations' strongest Bragg peak is over half a perfect crystal's. Glassy ones have 0.15 to 0.4 of it, and some lie between.", "The hybrid's gaps of these glasses can miss those of real films by about 2 eV either way. Silica's is 9.9 eV against a measured 8.9 (Afanas'ev and Stesmans, 2000)."], "quench_ps": 14.4, "partly_crystallised": false, "density_g_cm3": 8.059, "optical_permittivity_zz": 4.104, "gap_ev": {"r2scan": 2.669, "hse06": 3.569, "dielectric_dependent_pbe0": 4.242, "dielectric_dependent_pbe0_with_vibrations": 4.092}, "cations": {"Ga": {"anions_around": 4.053, "median_bond_angstrom": 1.904}, "Lu": {"anions_around": 6.286, "median_bond_angstrom": 2.266}}, "largest_force_left_ev_angstrom": 0.047, "structure_from_learned_potential": {"lattice_angstrom": [[11.406, 0.0, 0.0], [0.0, 11.406, 0.0], [0.0, 0.0, 11.406]], "sites_fractional": [["O", 0.4702, 0.7891, 0.6834], ["O", 0.9446, 0.1033, 0.9345], ["O", 0.0891, 0.5232, 0.7904], ["Ga", 0.3083, 0.0515, 0.8651], ["O", 0.8749, 0.8528, 0.9584], ["Lu", 0.8121, 0.0349, 0.3382], ["Lu", 0.7035, 0.3448, 0.6063], ["O", 0.338, 0.6114, 0.7851], ["Lu", 0.7017, 0.9304, 0.051], ["Lu", 0.6603, 0.4445, 0.9167], ["Lu", 0.595, 0.103, 0.8369], ["O", 0.9021, 0.1965, 0.3087], ["N", 0.9834, 0.9677, 0.3947], ["N", 0.2333, 0.0, 0.3112], ["O", 0.1631, 0.0661, 0.7661], ["Lu", 0.9494, 0.4485, 0.9308], ["Ga", 0.1694, 0.0795, 0.069], ["Lu", 0.1, 0.855, 0.2987], ["O", 0.0111, 0.4997, 0.3049], ["Lu", 0.5158, 0.8024, 0.8647], ["O", 0.318, 0.1534, 0.5087], ["Ga", 0.3019, 0.9936, 0.4578], ["Ga", 0.4243, 0.2909, 0.7227], ["Ga", 0.7253, 0.6027, 0.6895], ["O", 0.5998, 0.5999, 0.8005], ["N", 0.5749, 0.0722, 0.2688], ["O", 0.2033, 0.926, 0.5721], ["O", 0.5171, 0.5669, 0.2988], ["Ga", 0.9574, 0.8898, 0.0958], ["O", 0.5502, 0.5043, 0.0599], ["N", 0.81, 0.1765, 0.6904], ["O", 0.895, 0.362, 0.534], ["Ga", 0.0467, 0.6661, 0.8573], ["O", 0.069, 0.1699, 0.1519], ["N", 0.473, 0.361, 0.8676], ["O", 0.4045, 0.4279, 0.5969], ["Lu", 0.2398, 0.49, 0.6776], ["N", 0.6524, 0.5296, 0.5539], ["Ga", 0.6096, 0.1715, 0.1382], ["N", 0.8864, 0.6654, 0.7797], ["O", 0.2728, 0.4234, 0.0392], ["Ga", 0.1493, 0.2495, 0.8311], ["N", 0.9351, 0.9299, 0.6668], ["O", 0.4213, 0.1153, 0.776], ["O", 0.7163, 0.2999, 0.1871], ["Lu", 0.1555, 0.4027, 0.1887], ["Lu", 0.3487, 0.6511, 0.3661], ["Ga", 0.2168, 0.1533, 0.6331], ["Ga", 0.0412, 0.9701, 0.5464], ["O", 0.7111, 0.0123, 0.5005], ["O", 0.8013, 0.5591, 0.0017], ["O", 0.3327, 0.0309, 0.0925], ["Lu", 0.3741, 0.1465, 0.2408], ["O", 0.0277, 0.613, 0.007], ["Ga", 0.077, 0.5831, 0.429], ["Lu", 0.5564, 0.6776, 0.1343], ["O", 0.8531, 0.0035, 0.1558], ["O", 0.5593, 0.2316, 0.645], ["Lu", 0.5541, 0.1546, 0.462], ["Lu", 0.8287, 0.3648, 0.3463], ["O", 0.0689, 0.149, 0.5492], ["O", 0.6639, 0.9642, 0.7361], ["Lu", 0.3074, 0.3542, 0.4417], ["O", 0.1245, 0.4673, 0.5351], ["Lu", 0.8813, 0.2034, 0.0999], ["Ga", 0.792, 0.0189, 0.6483], ["O", 0.4228, 0.7103, 0.0028], ["O", 0.8059, 0.3161, 0.9444], ["N", 0.0034, 0.305, 0.778], ["O", 0.6911, 0.2797, 0.4339], ["O", 0.7411, 0.7539, 0.6163], ["Lu", 0.0257, 0.9514, 0.8512], ["O", 0.545, 0.9625, 0.9493], ["Ga", 0.6447, 0.6025, 0.4053], ["Lu", 0.2781, 0.7891, 0.6941], ["O", 0.1163, 0.791, 0.7936], ["O", 0.2209, 0.2638, 0.2981], ["Lu", 0.909, 0.5902, 0.1701], ["O", 0.6624, 0.7553, 0.9749], ["O", 0.9759, 0.3905, 0.1036], ["O", 0.5628, 0.7478, 0.4324], ["Lu", 0.4814, 0.595, 0.6405], ["Lu", 0.5195, 0.8914, 0.3066], ["O", 0.6525, 0.8266, 0.1996], ["N", 0.4684, 0.2575, 0.1163], ["Ga", 0.3725, 0.2892, 0.9897], ["N", 0.1132, 0.9213, 0.0496], ["Lu", 0.5975, 0.8689, 0.5772], ["O", 0.2733, 0.4906, 0.3179], ["O", 0.4621, 0.9684, 0.4771], ["O", 0.9734, 0.6539, 0.5457], ["O", 0.165, 0.705, 0.3735], ["O", 0.7564, 0.5446, 0.294], ["Lu", 0.3047, 0.8538, 0.0617], ["Ga", 0.8744, 0.2121, 0.8392], ["Lu", 0.0852, 0.1374, 0.3366], ["Ga", 0.9543, 0.2387, 0.6251], ["O", 0.3166, 0.6512, 0.5572], ["Ga", 0.8044, 0.7041, 0.9198], ["O", 0.9575, 0.768, 0.2021], ["Lu", 0.5528, 0.3945, 0.2257], ["O", 0.697, 0.1223, 0.0091], ["O", 0.327, 0.8897, 0.8685], ["O", 0.4578, 0.2857, 0.3606], ["Lu", 0.391, 0.5313, 0.9456], ["Ga", 0.9008, 0.7682, 0.6443], ["O", 0.788, 0.4513, 0.7499], ["N", 0.2529, 0.2958, 0.7083], ["Lu", 0.9599, 0.4971, 0.6531], ["N", 0.24, 0.1843, 0.953], ["O", 0.3937, 0.7791, 0.2234]]}, "structure_after_r2scan": {"lattice_angstrom": [[11.418, 0.176, 0.127], [0.176, 11.45, 0.206], [0.127, 0.206, 11.39]], "sites_fractional": [["O", 0.4732, 0.7873, 0.6788], ["O", 0.9491, 0.1001, 0.9375], ["O", 0.0911, 0.5122, 0.7985], ["Ga", 0.309, 0.0569, 0.8641], ["O", 0.8793, 0.8512, 0.9616], ["Lu", 0.8165, 0.0273, 0.3403], ["Lu", 0.6971, 0.3489, 0.6007], ["O", 0.3293, 0.6089, 0.7801], ["Lu", 0.7027, 0.9304, 0.047], ["Lu", 0.6638, 0.4415, 0.9207], ["Lu", 0.5955, 0.1079, 0.8327], ["O", 0.8966, 0.1907, 0.3144], ["N", 0.9877, 0.9636, 0.3981], ["N", 0.2396, 0.0016, 0.3157], ["O", 0.1624, 0.0696, 0.7712], ["Lu", 0.9545, 0.4441, 0.9449], ["Ga", 0.1728, 0.0745, 0.069], ["Lu", 0.1069, 0.8615, 0.2921], ["O", 0.0117, 0.5086, 0.3027], ["Lu", 0.5257, 0.8135, 0.8566], ["O", 0.3074, 0.1543, 0.5062], ["Ga", 0.3032, 0.9949, 0.4624], ["Ga", 0.4221, 0.2911, 0.7181], ["Ga", 0.7122, 0.6004, 0.6866], ["O", 0.5896, 0.5958, 0.8041], ["N", 0.5817, 0.0721, 0.2691], ["O", 0.2027, 0.9268, 0.5785], ["O", 0.5188, 0.5684, 0.301], ["Ga", 0.9589, 0.8946, 0.0957], ["O", 0.5523, 0.5028, 0.0613], ["N", 0.8028, 0.1749, 0.6992], ["O", 0.8887, 0.3622, 0.5324], ["Ga", 0.0569, 0.6564, 0.8676], ["O", 0.0591, 0.1361, 0.1598], ["N", 0.4777, 0.3576, 0.8606], ["O", 0.3988, 0.4295, 0.5883], ["Lu", 0.2351, 0.4908, 0.6744], ["N", 0.644, 0.5357, 0.5532], ["Ga", 0.611, 0.1719, 0.1344], ["N", 0.9028, 0.6589, 0.7919], ["O", 0.2784, 0.4295, 0.0325], ["Ga", 0.1455, 0.251, 0.8303], ["N", 0.9348, 0.925, 0.6737], ["O", 0.4223, 0.1199, 0.7742], ["O", 0.716, 0.298, 0.1825], ["Lu", 0.1586, 0.4213, 0.1843], ["Lu", 0.3435, 0.6488, 0.3628], ["Ga", 0.2088, 0.1563, 0.6336], ["Ga", 0.0406, 0.9662, 0.5497], ["O", 0.7158, 0.0193, 0.5063], ["O", 0.8064, 0.5585, 0.0088], ["O", 0.3355, 0.0287, 0.0936], ["Lu", 0.3694, 0.1499, 0.2387], ["O", 0.0405, 0.5994, 0.0217], ["Ga", 0.0684, 0.5875, 0.4296], ["Lu", 0.5548, 0.6767, 0.13], ["O", 0.8469, 0.0015, 0.1554], ["O", 0.5578, 0.2313, 0.6361], ["Lu", 0.5578, 0.1564, 0.4565], ["Lu", 0.8292, 0.3645, 0.3389], ["O", 0.0621, 0.1457, 0.5529], ["O", 0.6579, 0.9588, 0.7375], ["Lu", 0.2986, 0.3516, 0.4417], ["O", 0.1246, 0.4682, 0.5313], ["Lu", 0.8833, 0.1977, 0.1036], ["Ga", 0.7904, 0.0175, 0.6559], ["O", 0.4277, 0.7118, 0.9934], ["O", 0.8129, 0.3184, 0.9488], ["N", 0.9975, 0.3037, 0.7742], ["O", 0.6788, 0.3012, 0.4248], ["O", 0.7433, 0.7513, 0.6326], ["Lu", 0.0303, 0.9479, 0.8522], ["O", 0.5445, 0.9668, 0.9502], ["Ga", 0.6446, 0.6059, 0.4012], ["Lu", 0.2823, 0.7905, 0.6983], ["O", 0.1245, 0.785, 0.8062], ["O", 0.2115, 0.2699, 0.2898], ["Lu", 0.9078, 0.6044, 0.1749], ["O", 0.6672, 0.7572, 0.9688], ["O", 0.9834, 0.3712, 0.1128], ["O", 0.5831, 0.7598, 0.4236], ["Lu", 0.4744, 0.5928, 0.6397], ["Lu", 0.5136, 0.8944, 0.2998], ["O", 0.6442, 0.8242, 0.1898], ["N", 0.4686, 0.2608, 0.1149], ["Ga", 0.3735, 0.2909, 0.9863], ["N", 0.1186, 0.9156, 0.0529], ["Lu", 0.6018, 0.8693, 0.5719], ["O", 0.2771, 0.4914, 0.3129], ["O", 0.4652, 0.9727, 0.4759], ["O", 0.9697, 0.6509, 0.5506], ["O", 0.16, 0.7039, 0.3672], ["O", 0.7586, 0.5482, 0.2922], ["Lu", 0.3101, 0.8539, 0.0546], ["Ga", 0.8725, 0.21, 0.8439], ["Lu", 0.0846, 0.1383, 0.34], ["Ga", 0.9462, 0.2371, 0.6271], ["O", 0.3184, 0.6611, 0.5517], ["Ga", 0.8104, 0.7031, 0.9204], ["O", 0.9573, 0.7745, 0.2076], ["Lu", 0.5514, 0.3912, 0.2302], ["O", 0.6964, 0.1246, 0.0015], ["O", 0.3327, 0.8957, 0.8621], ["O", 0.4491, 0.2807, 0.3581], ["Lu", 0.4005, 0.5346, 0.9371], ["Ga", 0.9034, 0.7629, 0.6561], ["O", 0.7805, 0.4561, 0.7454], ["N", 0.2495, 0.2961, 0.7039], ["Lu", 0.9566, 0.4902, 0.663], ["N", 0.2387, 0.1883, 0.9544], ["O", 0.3929, 0.7758, 0.219]]}, "run_times": ["r²SCAN and HSE06 on the channel's crystal in our DFT code (8 atoms): 40 s on 16 vCPUs (AMD EPYC).", "melt, quench and vibrations of the glass with PET-MAD, 6 runs (111 atoms): 1,214 to 3,063 s each on 4 vCPUs (AMD EPYC, Intel Xeon).", "r²SCAN relaxation of the glass in our DFT code, 6 runs (111 atoms): 275 to 1,348 s each on 16 vCPUs (AMD EPYC, Intel Xeon).", "levels of the glass in our DFT code, once with HSE06 and twice with dielectric-dependent PBE0, 6 runs (111 atoms): 547 to 799 s each on 16 vCPUs (AMD EPYC).", "melt and quench of the insulator on the channel with PET-MAD, 10 runs (232 atoms): 515 to 1,871 s each on 16 vCPUs (AMD EPYC, Intel Xeon).", "r²SCAN relaxation of the stack in our DFT code, 10 runs (232 atoms): 303 to 529 s each on 16 vCPUs (AMD EPYC)."]}